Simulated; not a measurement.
{"material": "amorphous SiO₂/largely crystalline HfO₂ with an oxide layer of 75% Y and 25% Mg", "family": "dipole layers between amorphous silica and largely crystalline hafnia", "design": {"dopant": "Mg", "codopant": "Y", "share": 75}, "added_cations_1e14_per_cm2": {"Mg": 1.81, "Y": 5.44}, "method": "Learned potentials made this structure. NEP89 quenched the two films, and PET-MAD relaxed them, and then, with every mass set to 25 u, melted the middle of the stack at 5000 K, held it at 3200 K for 4.5 ps, cooled it to 1400 K in 9 ps and then to 100 K, and relaxed it. r²SCAN at 500 eV (PAW, Γ point, dipole correction) then relaxed it for up to 12 steps, towards 0.12 eV/Å. Atoms tagged 0 stayed where the potentials put them, and those tagged 2 moved as one body. The undoped stacks' and crystalline oxides' values were calculated beforehand in the DFT code, with the same PAW files. A threshold shift is the vacuum step of a blank, which is the same stack with a layer of HfO₂, less this stack's.", "check_against_measurements": "This method missed its check: for six elements, differences between mean shifts were 0.32 V off, where 0.25 was allowed and predicting no change gives 0.44. That supports a large change's direction, and not its size. The other quantities are unchecked. Measured with Y alone, in other stacks: −0.14 V for 0.1 nm of its oxide, and −0.22 V for 0.7 nm (Zheng et al., IEEE Transactions on Electron Devices, 2022).", "limits": "There is no silicon channel, gate metal or fixed charge, and the layer was put at the interface by hand. The potentials have no explicit long-range electrostatics. PET-MAD's energies favour large dipoles more than r²SCAN's do, so it probably exaggerates differences between layers. The slab's free faces can set its gap. The melt's height is fixed by an assumed volume for each oxide, which the added thickness mostly repeats.", "note": "This is one small glass. Its step scatters from glass to glass by 0.6 to 1.2 V, depending on the layer, so only the mean of many is a prediction. A state's shares are as the DFT code divides it among the atoms, and another division would give other shares.", "zero_of_the_shifts": "The blank only adds HfO₂ to HfO₂, which should shift nothing, yet its vacuum step lies 0.26 ± 0.05 V from that of the stack with no layer, for an unknown cause. So the zero of these shifts is unsure by about that much, and those from the blank were mostly more negative than the measured ones.", "threshold_shift_of_all_cells_V": {"mean": -0.417, "standard_error": 0.074, "cells": 127, "mean_from_the_stack_with_no_layer": -0.151}, "r2SCAN": {"vacuum_step_hafnia_less_silica_eV": -0.439, "slab_gap_eV": 4.063, "highest_filled_state_shares": {"O": 0.95, "Si": 0.0, "Hf": 0.04, "Y": 0.01, "Mg": 0.01}, "lowest_empty_state_shares": {"O": 0.64, "Si": 0.17, "Hf": 0.01, "Y": 0.16, "Mg": 0.02}, "threshold_shift_V": -1.415, "largest_force_left_eV_per_angstrom": 0.074, "dopants": {"Mg": {"effective_coordination_number": 4.23, "oxygen_bond_angstrom": 2.047, "share_of_its_oxygens_on_Si": 0.3, "share_of_its_oxygens_on_Hf": 0.6}, "Y": {"effective_coordination_number": 5.17, "oxygen_bond_angstrom": 2.266, "share_of_its_oxygens_on_Si": 0.5, "share_of_its_oxygens_on_Hf": 0.5}}, "Si_O_Si_bridges": 42, "oxygens_on_one_Si": 12, "O_O_bonds": 0}, "structure_from_the_learned_potentials": {"cell_angstrom": [10.5, 10.5, 29.0], "elements": "O O O O O O O O O O Si O O Si O Si O Si Si Si O O Si O Si Si O O O O O O O O O Si Si Si Si O O O O Si Si Si Si O O O O O O Si O Si Si Si O Si Si O O O Si O O O O O O O Hf O O Hf O O O Hf Hf O Hf O Hf Hf Hf Hf O Hf O O Hf O O O Hf Hf Hf O O O O O O O O O O O O Hf Hf O Hf Hf O O O Hf O O Hf O O O O O Hf O O O O O O Hf O O Hf O O O O Hf Y O Y Y Y Y O O O O O Mg O O Y O O O Mg", "tags": "0000001010011001100101110011100000010111111100110101001010111010101111111112112222111122112121221122222111122212112212111111212121221221221122221111111111111111111", "positions_angstrom": [[5.554, 1.892, 6.308], [6.562, 4.452, 5.8], [10.26, 9.547, 7.746], [0.335, 1.472, 8.865], [4.855, 10.169, 7.673], [3.696, 0.195, 5.332], [10.205, 3.994, 17.969], [0.95, 10.071, 5.419], [1.163, 7.68, 16.299], [6.982, 8.707, 7.774], [5.445, 3.518, 6.603], [10.387, 7.494, 12.913], [6.512, 1.753, 10.164], [2.313, 3.588, 6.236], [0.058, 5.784, 8.011], [3.375, 7.035, 9.449], [0.518, 5.372, 15.676], [0.138, 5.9, 6.397], [1.889, 1.726, 8.468], [4.174, 6.573, 12.521], [4.656, 7.613, 8.578], [1.934, 7.766, 9.064], [5.015, 8.352, 14.788], [8.05, 3.735, 9.619], [2.177, 0.62, 5.792], [10.296, 10.442, 9.074], [6.974, 3.75, 11.978], [2.806, 3.334, 11.768], [8.781, 1.896, 11.509], [8.821, 9.131, 5.715], [3.919, 3.954, 6.145], [5.776, 3.847, 8.193], [0.394, 7.495, 6.047], [2.238, 0.575, 7.401], [6.264, 9.827, 5.532], [5.83, 0.47, 10.902], [7.304, 8.705, 6.16], [3.047, 1.744, 11.399], [1.078, 6.324, 9.178], [8.945, 2.581, 16.074], [8.78, 10.443, 9.793], [8.452, 5.938, 12.114], [2.59, 5.561, 9.278], [2.033, 4.244, 12.887], [7.601, 5.665, 6.243], [6.919, 4.729, 8.996], [8.566, 0.272, 11.382], [2.23, 0.916, 12.509], [7.612, 5.646, 7.865], [3.06, 5.54, 13.142], [9.173, 5.46, 5.796], [1.894, 3.433, 14.266], [2.057, 3.175, 7.784], [10.387, 9.056, 6.203], [0.686, 9.878, 10.318], [5.102, 0.3, 6.189], [6.946, 5.359, 11.761], [5.566, 8.991, 8.539], [0.544, 4.866, 12.517], [10.145, 6.166, 12.035], [7.607, 2.76, 10.829], [7.103, 7.134, 5.706], [6.456, 5.666, 10.231], [1.957, 2.213, 5.37], [10.359, 6.693, 16.293], [1.336, 4.87, 5.886], [5.566, 9.635, 10.019], [9.382, 9.998, 12.514], [4.548, 1.103, 11.632], [0.12, 6.344, 10.485], [2.79, 1.612, 9.809], [7.019, 10.443, 11.895], [4.804, 3.115, 17.367], [10.028, 9.286, 17.9], [8.341, 6.901, 19.932], [1.342, 7.138, 22.135], [4.758, 4.691, 15.978], [8.33, 4.331, 19.651], [8.341, 5.772, 23.611], [10.092, 4.473, 23.24], [4.844, 1.889, 22.138], [4.844, 5.769, 23.607], [10.134, 5.35, 19.547], [8.267, 1.633, 19.941], [1.396, 2.747, 18.306], [8.27, 8.207, 18.35], [6.59, 9.721, 23.237], [6.594, 4.476, 23.238], [6.541, 9.353, 17.838], [6.527, 0.391, 19.509], [6.59, 8.249, 21.845], [2.815, 4.215, 17.645], [1.341, 1.887, 22.14], [1.274, 6.879, 19.944], [1.34, 8.578, 23.66], [8.34, 0.52, 23.615], [4.801, 8.159, 18.3], [10.055, 0.16, 19.627], [10.09, 9.723, 23.238], [3.092, 2.998, 21.854], [10.092, 2.999, 21.852], [8.338, 8.578, 23.657], [4.845, 3.329, 23.665], [4.873, 9.903, 15.027], [8.265, 9.585, 19.767], [4.865, 6.857, 19.938], [3.246, 1.769, 18.18], [4.838, 0.52, 23.61], [10.092, 8.248, 21.848], [3.092, 8.25, 21.848], [0.981, 10.329, 14.613], [8.341, 7.137, 22.133], [3.124, 5.372, 19.53], [4.876, 9.57, 19.742], [4.841, 7.137, 22.134], [3.093, 4.473, 23.24], [1.347, 1.6, 20.012], [1.342, 5.768, 23.609], [6.502, 7.729, 14.496], [6.602, 5.395, 19.48], [3.105, 9.331, 17.979], [1.408, 4.304, 19.812], [1.418, 8.196, 18.341], [3.056, 6.78, 18.068], [8.342, 3.33, 23.665], [1.333, 9.637, 19.753], [10.089, 5.72, 21.653], [6.586, 1.616, 17.82], [8.342, 1.886, 22.14], [4.906, 1.542, 20.085], [1.341, 3.327, 23.668], [3.084, 0.471, 21.654], [4.682, 1.897, 15.851], [3.092, 5.722, 21.654], [10.087, 0.471, 21.655], [3.196, 0.316, 19.552], [4.841, 8.577, 23.661], [6.589, 0.471, 21.654], [8.386, 2.86, 18.038], [4.618, 7.436, 16.114], [1.338, 0.518, 23.612], [6.593, 5.721, 21.65], [6.594, 3.0, 21.851], [3.09, 9.724, 23.238], [2.707, 1.264, 14.852], [6.827, 4.23, 17.561], [6.504, 5.89, 15.978], [9.998, 0.512, 16.091], [2.844, 5.77, 16.026], [0.992, 9.566, 12.431], [10.024, 6.692, 17.948], [4.865, 4.329, 19.33], [3.809, 7.094, 11.034], [1.262, 2.046, 16.337], [10.06, 1.446, 18.147], [0.151, 3.504, 15.598], [4.056, 7.845, 13.527], [5.698, 5.952, 12.635], [8.436, 8.607, 14.061], [8.086, 10.169, 15.426], [6.618, 6.824, 17.957], [8.886, 7.121, 15.746], [6.243, 0.429, 16.087]]}, "structure_after_r2SCAN": {"cell_angstrom": [10.5, 10.5, 29.0], "elements": "O O O O O O O O O O Si O O Si O Si O Si Si Si O O Si O Si Si O O O O O O O O O Si Si Si Si O O O O Si Si Si Si O O O O O O Si O Si Si Si O Si Si O O O Si O O O O O O O Hf O O Hf O O O Hf Hf O Hf O Hf Hf Hf Hf O Hf O O Hf O O O Hf Hf Hf O O O O O O O O O O O O Hf Hf O Hf Hf O O O Hf O O Hf O O O O O Hf O O O O O O Hf O O Hf O O O O Hf Y O Y Y Y Y O O O O O Mg O O Y O O O Mg", "tags": "0000001010011001100101110011100000010111111100110101001010111010101111111112112222111122112121221122222111122212112212111111212121221221221122221111111111111111111", "positions_angstrom": [[5.554, 1.892, 6.308], [6.562, 4.452, 5.8], [10.26, 9.547, 7.746], [0.335, 1.472, 8.865], [4.855, 10.169, 7.673], [3.696, 0.195, 5.332], [10.225, 3.846, 17.647], [0.95, 10.071, 5.419], [1.158, 7.527, 16.003], [6.982, 8.707, 7.774], [5.445, 3.518, 6.603], [10.395, 7.408, 12.859], [6.575, 1.714, 10.122], [2.313, 3.588, 6.236], [0.058, 5.784, 8.011], [3.368, 7.008, 9.392], [0.44, 5.25, 15.353], [0.138, 5.9, 6.397], [1.889, 1.726, 8.468], [4.144, 6.503, 12.439], [4.656, 7.613, 8.578], [1.928, 7.751, 9.048], [4.97, 8.312, 14.602], [8.064, 3.741, 9.603], [2.177, 0.62, 5.792], [10.296, 10.442, 9.074], [6.974, 3.7, 11.944], [2.798, 3.289, 11.65], [8.826, 1.895, 11.49], [8.821, 9.131, 5.715], [3.919, 3.954, 6.145], [5.776, 3.847, 8.193], [0.394, 7.495, 6.047], [2.238, 0.575, 7.401], [6.264, 9.827, 5.532], [5.882, 0.458, 10.89], [7.304, 8.705, 6.16], [3.088, 1.699, 11.342], [1.084, 6.305, 9.162], [8.924, 2.416, 15.787], [8.787, 10.444, 9.775], [8.436, 5.89, 12.091], [2.59, 5.538, 9.199], [2.022, 4.166, 12.784], [7.601, 5.665, 6.243], [6.919, 4.729, 8.996], [8.62, 0.27, 11.367], [2.282, 0.837, 12.423], [7.612, 5.646, 7.865], [3.01, 5.492, 13.045], [9.173, 5.46, 5.796], [1.96, 3.371, 14.162], [2.057, 3.175, 7.784], [10.387, 9.056, 6.203], [0.706, 9.849, 10.27], [5.102, 0.3, 6.189], [6.926, 5.308, 11.747], [5.566, 8.991, 8.539], [0.52, 4.75, 12.407], [10.143, 6.084, 11.994], [7.643, 2.738, 10.799], [7.103, 7.134, 5.706], [6.44, 5.652, 10.226], [1.957, 2.213, 5.37], [10.332, 6.574, 16.001], [1.336, 4.87, 5.886], [5.593, 9.619, 10.022], [9.464, 9.976, 12.452], [4.61, 1.124, 11.602], [0.125, 6.311, 10.456], [2.843, 1.549, 9.754], [7.072, 10.433, 11.886], [4.829, 3.029, 17.076], [10.03, 9.135, 17.597], [8.342, 6.731, 19.618], [1.349, 6.958, 21.819], [4.747, 4.62, 15.72], [8.34, 4.167, 19.336], [8.349, 5.592, 23.295], [10.099, 4.293, 22.924], [4.851, 1.709, 21.822], [4.851, 5.589, 23.291], [10.143, 5.187, 19.238], [8.268, 1.465, 19.632], [1.406, 2.591, 18.017], [8.267, 8.057, 18.047], [6.597, 9.542, 22.921], [6.602, 4.296, 22.922], [6.537, 9.215, 17.556], [6.528, 0.23, 19.204], [6.598, 8.069, 21.529], [2.814, 4.061, 17.352], [1.348, 1.707, 21.823], [1.274, 6.705, 19.632], [1.348, 8.398, 23.344], [8.347, 0.34, 23.298], [4.805, 8.006, 18.023], [10.053, -0.015, 19.319], [10.097, 9.543, 22.922], [3.1, 2.818, 21.538], [10.099, 2.819, 21.536], [8.346, 8.398, 23.341], [4.852, 3.149, 23.348], [4.786, 9.859, 14.854], [8.27, 9.417, 19.468], [4.867, 6.685, 19.636], [3.255, 1.588, 17.816], [4.846, 0.34, 23.294], [10.099, 8.069, 21.532], [3.099, 8.07, 21.532], [1.059, 10.148, 14.462], [8.348, 6.957, 21.817], [3.124, 5.214, 19.226], [4.874, 9.41, 19.457], [4.848, 6.957, 21.817], [3.1, 4.293, 22.924], [1.372, 1.425, 19.694], [1.35, 5.588, 23.292], [6.452, 7.734, 14.244], [6.618, 5.244, 19.176], [3.108, 9.181, 17.683], [1.412, 4.135, 19.518], [1.427, 8.038, 18.046], [3.051, 6.627, 17.774], [8.35, 3.15, 23.348], [1.334, 9.467, 19.451], [10.096, 5.54, 21.336], [6.594, 1.487, 17.535], [8.349, 1.706, 21.824], [4.905, 1.385, 19.757], [1.348, 3.147, 23.352], [3.092, 0.291, 21.337], [4.771, 1.861, 15.53], [3.099, 5.542, 21.338], [10.095, 0.291, 21.339], [3.2, 0.159, 19.232], [4.849, 8.397, 23.345], [6.596, 0.291, 21.338], [8.383, 2.705, 17.747], [4.612, 7.344, 15.88], [1.346, 0.338, 23.296], [6.601, 5.541, 21.334], [6.602, 2.82, 21.535], [3.098, 9.544, 22.922], [2.785, 1.098, 14.745], [6.833, 4.105, 17.246], [6.48, 5.806, 15.692], [10.006, 0.379, 15.822], [2.796, 5.616, 15.738], [1.07, 9.446, 12.373], [10.019, 6.54, 17.649], [4.876, 4.179, 19.028], [3.812, 7.02, 10.957], [1.23, 1.897, 16.072], [10.054, 1.302, 17.868], [0.118, 3.375, 15.371], [3.977, 7.814, 13.371], [5.647, 5.845, 12.612], [8.408, 8.519, 13.84], [8.073, 10.064, 15.19], [6.612, 6.689, 17.669], [8.843, 7.034, 15.503], [6.275, 0.37, 15.801]]}, "run_times": ["melt and quench of 2 cells with the learned potential PET-MAD, 64 runs (163 atoms): 2,088 to 6,359 s each on 4 vCPUs (AMD EPYC, Intel Xeon).", "r²SCAN relaxation, 127 runs (163 atoms): 118 to 863 s each on 16 vCPUs (AMD EPYC, Intel Xeon).", "HSE06 single point, 4 runs (163 atoms): 732 to 803 s each on 16 vCPUs (AMD EPYC, Intel Xeon)."]}